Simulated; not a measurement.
{"series": "β-Hydride elimination from vinyl in MH3(vinyl), in the gas", "what_changes": "the central atom, M", "about": "These values are gathered from the members' own records, and the series may have further members that aren't given here. A pair of members is compared in the methods that have both. The methods disagree on it if two put it in opposite orders, each by more than any stated margin, and it's otherwise too close to tell if one is within that margin. Signs are counted likewise. A percentage is null where the mean size is within the margin. Agreement between methods doesn't show that they're right.", "quantities": [{"quantity": "the reaction's enthalpy at 298 K, in kJ/mol", "methods_and_checks": ["Single points, in Gaussian bases, on PBE0-D3(BJ) structures, with shared vibrational and spin–orbit terms. CCSD(T) is in a triple-zeta basis, with MP2's correction to quadruple zeta. A member may never have been made. The check that follows covers only the members that are marked as within it. On 16 measured enthalpies of reductive elimination (of H2, CH4, SiH4 or a halogen, mostly from groups 13 and 14), ωB97M-V is off by a mean of 11 kJ/mol (3.7%), and passes the marks that were set beforehand."], "members": [{"member": "SiH3(vinyl)", "ωB97M-V": 173.8, "PBE0-D3(BJ)": 194.0, "r²SCAN-D4": 184.6, "ωB97M(2)": 168.8, "CCSD(T)": 166.5}, {"member": "GeH3(vinyl)", "ωB97M-V": 158.2, "PBE0-D3(BJ)": 178.0, "r²SCAN-D4": 168.0, "ωB97M(2)": 155.2, "CCSD(T)": 154.0}, {"member": "SnH3(vinyl)", "ωB97M-V": 152.5, "PBE0-D3(BJ)": 171.5, "r²SCAN-D4": 162.0, "ωB97M(2)": 149.7, "CCSD(T)": 149.4}], "agreement": {"margin": 4.0, "all methods": {"on_each_member's_sign": {"agree": 3, "disagree": 0}, "on_each_pair's_order": {"agree": 3, "disagree": 0}}, "PBE0-D3(BJ) against ωB97M-V": {"on_each_member's_sign": {"agree": 3, "disagree": 0}, "on_each_pair's_order": {"agree": 3, "disagree": 0}, "mean_difference": 19.7, "mean_absolute_difference_as_percent_of_the_mean_size": 12.2, "mean_absolute_difference_in_changes_between_members_as_percent_of_their_mean_size": 5.6}, "r²SCAN-D4 against ωB97M-V": {"on_each_member's_sign": {"agree": 3, "disagree": 0}, "on_each_pair's_order": {"agree": 3, "disagree": 0}, "mean_difference": 10.0, "mean_absolute_difference_as_percent_of_the_mean_size": 6.2, "mean_absolute_difference_in_changes_between_members_as_percent_of_their_mean_size": 6.1}, "ωB97M(2) against ωB97M-V": {"on_each_member's_sign": {"agree": 3, "disagree": 0}, "on_each_pair's_order": {"agree": 3, "disagree": 0}, "mean_difference": -3.6, "mean_absolute_difference_as_percent_of_the_mean_size": 2.2, "mean_absolute_difference_in_changes_between_members_as_percent_of_their_mean_size": 10.3}, "CCSD(T) against ωB97M-V": {"on_each_member's_sign": {"agree": 3, "disagree": 0}, "on_each_pair's_order": {"agree": 3, "disagree": 0}, "mean_difference": -4.87, "mean_absolute_difference_as_percent_of_the_mean_size": 3.0, "mean_absolute_difference_in_changes_between_members_as_percent_of_their_mean_size": 19.7}}}, {"quantity": "the saddle point's enthalpy over the separate reactants at 298 K, in kJ/mol", "methods_and_checks": ["Single points, in Gaussian bases, on PBE0-D3(BJ) structures, with shared vibrational and spin–orbit terms. CCSD(T) is in a triple-zeta basis, with MP2's correction to quadruple zeta. A member may never have been made. The check that follows covers only the members that are marked as within it. A check on 9 measured activation energies (of β-hydride elimination from alkyls of B, Al and Ga, and of the decay of SiH4, Si2H6 and GeH4) missed its marks, as only 5 gave a saddle in PBE0. With ωB97M-V added for such saddles, 9 of the same cases give one, and ωB97M-V is off by a mean of 10 kJ/mol (6.3%), and most on Si2H6, whose saddle lies under its products. Its changes between like molecules are 83% off, and too few are clear for a verdict."], "members": [{"member": "SiH3(vinyl)", "ωB97M-V": 385.3, "PBE0-D3(BJ)": 383.8, "r²SCAN-D4": 377.9, "ωB97M(2)": 393.8, "CCSD(T)": 394.6}, {"member": "GeH3(vinyl)", "ωB97M-V": 379.0, "PBE0-D3(BJ)": 373.8, "r²SCAN-D4": 362.4, "ωB97M(2)": 388.8, "CCSD(T)": 390.6}, {"member": "SnH3(vinyl)", "ωB97M-V": 351.1, "PBE0-D3(BJ)": 342.2, "r²SCAN-D4": 328.0, "ωB97M(2)": 358.9, "CCSD(T)": 357.0}], "agreement": {"margin": 4.0, "all methods": {"on_each_member's_sign": {"agree": 3, "disagree": 0}, "on_each_pair's_order": {"agree": 2, "disagree": 0, "too_close_to_tell": 1}}, "PBE0-D3(BJ) against ωB97M-V": {"on_each_member's_sign": {"agree": 3, "disagree": 0}, "on_each_pair's_order": {"agree": 3, "disagree": 0}, "mean_difference": -5.2, "mean_absolute_difference_as_percent_of_the_mean_size": 1.4, "mean_absolute_difference_in_changes_between_members_as_percent_of_their_mean_size": 21.6}, "r²SCAN-D4 against ωB97M-V": {"on_each_member's_sign": {"agree": 3, "disagree": 0}, "on_each_pair's_order": {"agree": 3, "disagree": 0}, "mean_difference": -15.7, "mean_absolute_difference_as_percent_of_the_mean_size": 4.2, "mean_absolute_difference_in_changes_between_members_as_percent_of_their_mean_size": 45.9}, "ωB97M(2) against ωB97M-V": {"on_each_member's_sign": {"agree": 3, "disagree": 0}, "on_each_pair's_order": {"agree": 3, "disagree": 0}, "mean_difference": 8.7, "mean_absolute_difference_as_percent_of_the_mean_size": 2.3, "mean_absolute_difference_in_changes_between_members_as_percent_of_their_mean_size": 5.8}, "CCSD(T) against ωB97M-V": {"on_each_member's_sign": {"agree": 3, "disagree": 0}, "on_each_pair's_order": {"agree": 2, "disagree": 0, "too_close_to_tell": 1}, "mean_difference": 8.93, "mean_absolute_difference_as_percent_of_the_mean_size": 2.4, "mean_absolute_difference_in_changes_between_members_as_percent_of_their_mean_size": 16.7}}}]}